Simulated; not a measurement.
{"formula": "VCrB4", "space_group": "P6/mmm", "property": "magnetic ground state among collinear orders", "method": {"name": "r²SCAN", "program": "dft", "known_error": "On metals of V to Ni other than oxides and halides in our tests, it told rightly whether a magnet has a net moment or is an antiferromagnet in 82 of 96, made strong magnets' net moments 14% too large on average, and gave moments to 13 of 22 that have no magnetic order. Its competing phases and elements may have used any of our builds. Put on one zero, their energies agreed within 0.13 meV per atom in nine of ten, but about one magnetic run in fifty ended in another state."}, "notes": ["The moments are spins alone, and a site's is that within a sphere whose radius is about 0.4 of its atom's shortest bond.", "Plain r²SCAN's moments in the antiferromagnetic metals that we tested were about right where the measured ones are large, but 1 to 2 μB too high where those are about 2 μB or less. Plain r²SCAN also gives moments, small or large, to many metals that have no magnetic order."], "caution": "Some of these results are doubtful; see the notes after them.", "values": {"magnetic_order": "antiferromagnetic", "kind_of_order_is_decided_in_this_method": true, "net_moment_μB_per_formula_unit": 0.0, "site_moments_μB": {"Cr": [2.26, -2.26]}, "list_of_orders": [{"order": "spins opposed in none of the Cr–Cr pairs at 2.99 Å and half at 6.09 Å", "energy_meV_per_magnetic_atom": -12.1}, {"order": "the ground state's order (spins opposed in none of the Cr–Cr pairs at 2.99 Å and all at 6.09 Å)", "energy_meV_per_magnetic_atom": -11.2}, {"order": "parallel spins", "energy_meV_per_magnetic_atom": 0}, {"order": "spins opposed in 2/3 of the Cr–Cr pairs at 2.99 Å and none at 6.09 Å", "energy_meV_per_magnetic_atom": 51}]}, "structure": {"cell": {"a": 2.981, "c": 6.129}, "sites": [["V", "1a", 0, 0, 0], ["Cr", "1b", 0, 0, 0.5], ["B", "4h", "1/3", "2/3", 0.2496]], "relaxed_in": "r²SCAN", "starting_structure": "a calculated one from the Materials Project"}, "ground_state": {"method": "r²SCAN", "program": "dft", "energy_above_hull_meV_per_atom": 0}, "notes_on_the_results": {"notes": ["By their coarse meshes of k-points, the list's energies can be several meV off.", "Spins are parallel out to 5.96 Å, and opposed in all of the Cr–Cr pairs at 6.13 Å and in all at 6.82 Å. The spins form alternating (001) layers, 6.1 Å apart.", "This is the lowest state found from eight collinear starts. The list's distances and energies, per Cr, are from rougher runs with fewer k-points, on the structure relaxed from parallel spins. With the two compared states relaxed and with the full k-points, this state lies 16.8 meV per Cr below parallel spins. The order that is lowest in the list has no final run to set against this one, so the pattern of the opposed spins is in doubt. The list leaves out further states, from +64 up."]}}